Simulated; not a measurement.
{"formula": "Mg2B", "space_group": "R3m", "property": "surface energy and work function", "of": {"face": "(0 0 0 1)", "terminations": ["Mg, with Mg at 2.58 Å, Mg at 5.19 Å and 2 B at 6.84 Å beneath it as cut", "Mg, with 2 B at 1.65 Å beneath it as cut"]}, "method": {"name": "r²SCAN on a slab", "program": "dft", "known_error": "In our r²SCAN tests, work functions were 0.2 eV too low on average and up to 0.7 (37 faces of 16 crystals), and five elements' mean surface energies within 21% of measurement; compounds' are untested."}, "notes": ["The surface stress is rough: in our test on one face of a metal, it went from 0.8 to 1.9 N/m with the mesh and the thickness.", "The cut breaks 35.1 Mg–Mg (3.18 to 3.19 Å) bonds per nm², for the two new faces together.", "The slab's two sides differ, so its energy and stress are their means, and any pair of numbers is in the order of the terminations.", "The slab is bare and stoichiometric. A learned potential (PET-OMat) chose its cut and starting positions, from which r²SCAN relaxed it, with its middle held. A reconstruction may have been missed, and no other thickness was tried."], "structure": {"cell": {"a": 3.143, "c": 33.3}, "sites": [["Mg", "3a", 0, 0, 0], ["Mg", "3a", 0, 0, 0.0989], ["Mg", "3a", 0, 0, 0.2548], ["Mg", "3a", 0, 0, 0.5108], ["B", "3a", 0, 0, 0.3828], ["B", "3a", 0, 0, 0.7162]], "relaxed_in": "r²SCAN", "starting_structure": "a calculated one from the Alexandria database", "slab": {"atoms": 6, "thickness_A": 11.1, "surface_cell": {"a": 3.14, "b": 3.14, "gamma": 120.0}}}, "values": {"mean_surface_energy_J_per_m2": 0.75, "work_function_eV": [3.92, 4.25], "mean_tensile_surface_stress_averaged_over_directions_N_per_m": 1.1, "outer_atoms_move_out_from_slab_middle_A": [{"Mg": 0.06}, {"Mg": 0.01}]}, "ground_state": {"method": "r²SCAN", "program": "dft", "energy_above_hull_meV_per_atom": 22, "magnetic_order": "none"}, "notes_on_the_results": {"notes": ["Another cut of this face gives 0.69 J/m².", "The remaining notes are on the crystal's structure and ground state.", "The crystal's relaxation began in space group Cm with 6 atoms in the primitive cell, and ended within 0.03 Å of the higher symmetry of space group R3m."]}, "run_times": {"this_property": ["The learned potential PET-OMat, first guess at the structure, which DFT may not use (6 atoms): 7 s on 4 vCPUs (Intel Xeon).", "The learned potential PET-OMat, screening and relaxations of candidate slabs, 3 runs (at most 112 atoms): from 49 s (1 face) to 2.3 min (12 faces) on 16 vCPUs (Intel Xeon), summing to 4.2 min.", "r²SCAN relaxation in a fixed cell, 6 runs (cell with vacuum): from 6 s (6 atoms, 144 k-points, 4 steps) to 49 s (30 atoms, 48 k-points, 5 steps) on 16 vCPUs (AMD EPYC), summing to 3.0 min.", "r²SCAN single point, 2 runs (6 atoms, 324 k-points, cell with vacuum): 18 s each on 4 vCPUs (AMD EPYC).", "r²SCAN single point, 7 runs: from 15 s (6 atoms, 1,944 k-points) to 64 s (30 atoms, 90 k-points, cell with vacuum) on 16 vCPUs (AMD EPYC), summing to 4.6 min.", "Together these used 3.2 vCPU-hours.", "These runs were for 6 cuts of its faces together."]}}